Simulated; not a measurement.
{"formula": "AgAu5", "space_group": "Cmmm", "property": "orbital make-up of the electronic states", "method": {"name": "r²SCAN, with Löwdin's projections of the states", "program": "our DFT code", "known_error": "In our tests on 61 crystals, our DFT code and VASP agreed within 0.05 eV on a centre and 1 point on a share nine times in ten, but another choice of orbitals often changes a share by 10 to 60% of itself, and typically moves a centre by 0.1 eV, or by 0.3 for an early metal's d and 0.7 for a metal's p."}, "notes": ["Our DFT code projects the states on free atoms' orbitals, made orthogonal by Löwdin's method, and our own script averages over energy, so counts and shares are approximate.", "A shell's centre is the mean energy of the middle 80% of its filled states, over all its element's atoms, and its marks are the means around their 10% and 90% points. Its count includes its share of the bonds, so a formally empty shell has one too.", "Energies are from the Fermi level, and states are counted down to −12 eV. A shell may have gaps between its marks, so its centre is a mean and needn't be a level. Weight in a distant band can pull a mark far out, and the centre too.", "Densities of states are of both spins, and are converged to about 5%, except beside narrow peaks and in dips. Those at the Fermi level are averaged over about 0.1 eV, so beside a steep edge they take in its tail.", "These states are calculated without spin–orbit coupling, which would split Au 5d."], "caution": "Some of these results are doubtful; see the notes after them.", "values": {"filled_shells": {"Ag 4d": {"electrons_per_atom": 9.9, "centre_eV": -4.58, "lower_mark_eV": -6.3, "upper_mark_eV": -2.8}, "Au 5d": {"electrons_per_atom": 9.8, "centre_eV": -4.29, "lower_mark_eV": -6.3, "upper_mark_eV": -2.4}}, "states_at_the_fermi_level_per_eV_per_atom": 0.26, "mean_states_per_eV_per_atom_in_ranges_from_the_fermi_level": {"−1.5 to 0 eV": 0.26, "−0.3 to 0 eV": 0.26, "0 to 0.3 eV": 0.27, "0 to 1.5 eV": 0.26}, "shares_at_the_fermi_level_percent": {"Au 5d": 26, "Ag 4d": 3, "the rest": 71}, "states_at_the_fermi_level_per_eV_per_atom_of_its_element": {"Ag 4d": 0.043, "Au 5d": 0.081}}, "structure": {"cell": {"a": 4.081, "b": 12.5, "c": 4.109}, "sites": [["Ag", "2a", 0, 0, 0], ["Au", "2c", 0.5, 0, 0.5], ["Au", "4i", 0, 0.3344, 0], ["Au", "4j", 0, 0.1663, 0.5]], "relaxed_in": "r²SCAN", "starting_structure": "a calculated one from the Alexandria database"}, "ground_state": {"method": "r²SCAN", "program": "our DFT code", "energy_above_hull_meV_per_atom": 2, "magnetic_order": "none"}, "notes_on_the_results": {"notes": ["Within 1.5 eV of the Fermi level the density of states, per eV and atom and averaged over about 0.1 eV, is highest (0.28) at −0.70 eV. Within 1.5 eV of the Fermi level it is lowest (0.23) at −0.35 eV.", "The rest of the states lies in shells that aren't named, such as most elements' outer s, or in no orbital, as between the atoms. At the Fermi level it is so large that the named shells are a poor description. Most metals' empty p shells aren't projected on, so their neighbours' counts and shares take in part of that weight."]}, "run_times": {"this_property": ["Our DFT code, r²SCAN single point with density of states (6 atoms, 9×9×9 k-mesh, 4,624-point k-mesh for the density of states): 16 s on 16 vCPUs (AMD EPYC)."]}}